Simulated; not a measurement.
{"film": "amorphous InGaZnO₄ (cooled at 3 K/ps)", "defect": "one added H", "method": "Plane-wave PAW DFT in VASP 6.6.1, with the potentials In_d, Ga_d_GW, Zn, O and H, at 450 eV, in a periodic amorphous cell of about 72 metal atoms, made self-consistent at the one k-point (¼, ¼, ¼). Each run begins with a rough one in PBEsol, which in a charged cell gives a BRMIX warning, as it starts from neutral atoms. Every run is a single point at a structure that r²SCAN relaxed in our DFT code, in a cell that a learned potential had quenched. A defect's structure is a minimum from a search about one site. It needn't be the lowest there, nor its charge the stable one. The cell has one defect for about 100 O, and a uniform background cancels any charge. Its O are matched to the perfect film's by the least movement, which also names any vacant site, and a distance from the defect is from the nearest of that site and its H. r²SCAN and LAK are meta-GGAs, and HSE06 is a screened hybrid. A quadrupole coupling, as NMR sees it, is C_Q = eQV_zz/h, where V_zz is the largest principal value in size of the electric field gradient at the nucleus, with the atoms at rest and no spin. η is that tensor's asymmetry, from 0 to 1, and near 1 the sign of C_Q means little. Q is 2.85783 for ²H, −25.58 for ¹⁷O, 772 for ¹¹⁵In, 107 for ⁷¹Ga and 122 for ⁶⁷Zn, in mb (Pyykkö, Mol. Phys. 116, 1328, 2018), the last good to 8%. The cores are frozen, so their polarisation is left out. The atoms described are any H, any hydroxyl's O, the nearest metal to any H on metal and, where electrons are trapped, the nearby metal or pair of metals whose spheres gain most s electrons in r²SCAN. Beside an H, those must also match the metals that hold the electrons in our DFT code. If that leaves no O or no metal, the most changed one is added, which is that within 4 Å whose 1s level the defect moves most, up or down. In, Ga and Zn count as bonded to O within 2.65, 2.35 and 2.5 Å, and to H within 2.45, 2.2 and 2.25, and H to O within 1.3.", "film's_making": "The film is modelled by 8 cubic, periodic and stoichiometric cells of 168 atoms, with no surface and no hydrogen of their own. A learned potential cooled each from a melt, at 3 K/ps from 1,900 to 700 K, at no pressure. r²SCAN relaxed the cells to zero pressure, though a cube keeps a shear stress of about 1 GPa, and aged them: it put a vacancy (neutral, and +2) or a proton at each O, or a hydride beside each metal atom, relaxed, undid that and relaxed again, and kept any form that was over 0.04 eV lower with no O–O or metal–metal bond. A wider search can still find lower ones. A sputtered or ALD film isn't made so, and its structure may differ.", "known_errors": "Against PySCF's r²SCAN with all electrons in 11 small molecules, the gradients at In, Ga and Zn were on average 10 to 12% too small with the usual potentials, and 2 to 4% with semicore ones, which free the next s and p shells. With either they were about 4% too small at O, and 3% too large at H. In four cells of amorphous InGaZnO₄, semicore potentials raised In's by 10%, Ga's by 9% and Zn's by 4%. No value here is corrected for that. In five defects' cells with the usual potentials, a cutoff of 600 eV or four k-points moved an element's in r²SCAN by under 1% on average. No larger cell was tried, and no second code has repeated a film.", "lab_check": "Against seven measured couplings of Zn, Ga and O in crystalline oxides and hydroxides, r²SCAN's median miss was 20%, which misses our bar of 15%, LAK's 20% and HSE06's 18%. r²SCAN's were 20 to 26% too small at three Ga, 43% at the one Zn, and up to 17% too large at three O. With semicore potentials, which we tried afterwards, its median miss was 18%. We found none at In or H, or in a film.", "series": "Quadrupole couplings: added H atoms in amorphous InGaZnO₄ (cooled at 3 K/ps)", "cell": {"name": "cell 4, site 108", "atoms_with_no_defect": "In24 Ga24 Zn24 O96", "side_Å": 12.76, "film's_density_g/cm³": 5.88}, "charge": "+1", "hydrogen_is": "a hydroxyl", "atoms_within_4_Å_of_the_defect_or_described_below,_by_their_numbers_in_this_cell,_xyz_in_Å": "H 168: 0.00 0.00 0.00; O 108: 0.55 -0.69 0.45; O 124: -1.31 0.81 -0.79; Ga 37: 0.27 -0.38 2.27; Zn 67: -0.02 0.92 -2.24; Zn 69: 0.34 -2.49 -0.38; Ga 35: -2.41 -0.68 -0.54; O 122: 1.89 1.19 -1.73; O 137: -1.04 0.84 2.62; O 97: -1.67 -2.48 -0.78; O 167: -0.23 -0.97 -2.93; Zn 56: -1.91 2.60 -0.33; O 146: 1.33 2.70 1.45; O 113: -3.11 -0.78 1.10; O 85: -0.48 -2.00 2.80; In 17: 2.70 2.29 -0.04; O 75: 2.75 -1.92 -1.33; Zn 66: -2.90 0.89 2.04; O 144: 1.59 0.05 3.45; Ga 25: 3.21 -0.20 -2.07; Zn 68: -2.32 -2.20 2.20; O 105: 3.87 0.56 -0.23; O 96: -3.10 -0.98 -2.23", "nuclei": [{"nucleus": "²H of atom 168", "is": "a hydroxyl's H", "neighbours_(and_how_many_O_each_metal_has)": "nearest O at 0.989 and 1.73 Å; its O has Ga at 1.87 Å (4 O), Zn at 2.00 Å (4 O)", "C_Q_MHz": {"r²SCAN": 0.219, "LAK": 0.218, "HSE06": 0.22}, "η": {"r²SCAN": 0.09, "LAK": 0.09, "HSE06": 0.09}}, {"nucleus": "¹⁷O of atom 108", "is": "a hydroxyl's O", "neighbours_(and_how_many_O_each_metal_has)": "Ga at 1.87 Å (4 O), Zn at 2.00 Å (4 O); H at 0.989 Å", "from_the_defect_Å": 0.99, "in_the_perfect_film": "Ga at 1.85 Å (4 O), Zn at 2.03 Å (4 O), Zn at 2.07 Å (4 O), Zn at 2.09 Å (4 O)", "moved_from_there_Å": 0.32, "in_the_perfect_film_in_r²SCAN": {"C_Q_MHz": -3.12, "η": 0.45}, "C_Q_MHz": {"r²SCAN": 6.24, "LAK": 6.12, "HSE06": 6.36}, "η": {"r²SCAN": 0.53, "LAK": 0.62, "HSE06": 0.52}}, {"nucleus": "⁶⁷Zn of atom 67", "is": "the most changed metal within 4 Å", "neighbours": "O at 1.95, 1.99, 2.03 and 2.04 Å; nearest metal Zn at 2.95 Å", "from_the_defect_Å": 2.43, "in_the_perfect_film": "O at 1.90, 1.94, 2.04 and 2.07 Å; nearest metal Zn at 3.08 Å", "moved_from_there_Å": 1.18, "in_the_perfect_film_in_r²SCAN": {"C_Q_MHz": -21.9, "η": 0.25}, "C_Q_MHz": {"r²SCAN": -16.9, "LAK": -17.1, "HSE06": -17.3}, "η": {"r²SCAN": 0.89, "LAK": 0.9, "HSE06": 0.87}}], "other_atoms_within_4_Å": {"columns": "the atom (and its neighbours), its distance from the defect in Å, C_Q in MHz in the perfect film in r²SCAN, the same here in r²SCAN, LAK and HSE06, and η here in r²SCAN", "rows": ["O 124 (GaZn2) 1.73 5.82 4.33 4.00 4.49 0.66", "Ga 37 (4 O) 2.32 14.5 11.1 11.1 11.6 0.86", "Zn 69 (4 O) 2.54 30.9 28.7 29.3 28.9 0.56", "Ga 35 (4 O) 2.56 34.8 30.9 31.0 32.0 0.83", "O 122 (InGaZn2) 2.82 3.34 2.46 2.35 2.54 0.79", "O 137 (Ga2Zn) 2.94 4.93 4.67 4.37 4.83 0.52", "O 97 (Ga3Zn) 3.09 -2.76 -3.13 -3.03 -3.20 0.46", "O 167 (Ga2Zn) 3.10 5.17 4.65 4.39 4.81 0.16", "Zn 56 (4 O) 3.24 -17.8 15.0 15.4 15.5 0.73", "O 146 (In2Ga) 3.35 5.46 5.71 5.36 5.93 0.25", "O 113 (GaZn2) 3.39 3.44 3.77 3.55 3.90 0.78", "O 85 (GaZn3) 3.48 1.84 1.46 1.41 1.53 0.93", "In 17 (5 O) 3.54 245 259 256 268 0.83", "O 75 (Ga2Zn) 3.61 5.56 4.98 4.72 5.14 0.53", "Zn 66 (4 O) 3.66 -19.4 -16.8 -16.9 -17.5 0.35", "O 144 (In2Ga) 3.80 4.28 4.14 3.85 4.36 0.45", "Ga 25 (5 O) 3.82 -11.1 -6.6 -6.8 -7.0 0.61", "Zn 68 (4 O) 3.88 10.2 11.7 12.0 12.0 0.41", "O 105 (In2GaZn) 3.92 2.14 2.43 -2.28 2.55 0.97", "O 96 (Ga3) 3.94 5.16 5.13 4.77 5.36 0.24"]}, "run_times": ["r²SCAN ground state, with core levels and field gradients, in VASP, 2 runs (168 to 169 atoms): 456 to 926 s each on 16 vCPUs (AMD EPYC, Intel Xeon).", "LAK ground state, with core levels and field gradients, in VASP (169 atoms): 818 s on 16 vCPUs (AMD EPYC).", "HSE06 ground state, with core levels and field gradients, in VASP (169 atoms): 2,720 s on 16 vCPUs (AMD EPYC)."]}